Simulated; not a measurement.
{"formula": "Ni5Pt2Cu", "space_group": "I4/mmm", "property": "magnetic ground state among collinear orders", "method": {"name": "r²SCAN", "program": "dft", "known_error": "On metals of V to Ni other than oxides and halides in our tests, it told rightly whether a magnet has a net moment or is an antiferromagnet in 82 of 96, made strong magnets' net moments 14% too large on average, and gave moments to 13 of 22 that have no magnetic order. Its competing phases and elements may have used any of our builds. Put on one zero, their energies agreed within 0.13 meV per atom in nine of ten, but about one magnetic run in fifty ended in another state."}, "notes": ["The moments are spins alone, and a site's is that within a sphere whose radius is about 0.4 of its atom's shortest bond.", "A label such as Ni1 counts that element's sites, in the structure's order.", "The values with spin–orbit coupling rest on a further run, with no atom moved and the spins started along c. All the others leave it out.", "Moments that are too large can reverse the polarisation's sign, as they do in iron.", "In our tests r²SCAN made most magnetic metals' net moments too large, a few by over half. A weak moment can be several times too large, and even a large one may not be real."], "caution": "Some of these results are doubtful; see the notes after them.", "structure": {"cell": {"a": 3.744, "c": 13.67}, "sites": [["Ni", "2a", 0, 0, 0], ["Ni", "8g", 0, 0.5, 0.1164], ["Pt", "4e", 0, 0, 0.2505], ["Cu", "2b", 0, 0, 0.5]], "relaxed_in": "r²SCAN", "starting_structure": "a calculated one from the Alexandria database"}, "values": {"magnetic_order": "ferromagnetic", "kind_of_order_is_decided_in_this_method": true, "net_moment_μB_per_formula_unit": 4.21, "magnetisation_T": 0.51, "site_moments_μB": {"Ni1": 0.71, "Ni2": 0.8, "Pt": 0.3, "Cu": 0.05}, "spin_polarisation_at_fermi_level_percent": -70, "with_spin_orbit": {"sizes_of_spin_moments_μB": {"Ni": 0.77, "Pt": 0.29}, "net_spin_moment_μB_per_formula_unit": 4.09}, "without_it_on_the_same_k_points": {"sizes_of_spin_moments_μB": {"Ni": {"from": 0.7, "to": 0.81}, "Pt": 0.31}, "net_spin_moment_μB_per_formula_unit": 4.24}, "list_of_orders": [{"order": "parallel spins", "energy_meV_per_magnetic_atom": 0}, {"order": "spins opposed in none of the Ni1–Ni2 pairs at 2.46 Å, none of the Ni2–Ni2 pairs at 3.18 Å and all at 3.65 Å (no moment on Pt)", "energy_meV_per_magnetic_atom": 21}, {"order": "spins opposed in half of the Ni1–Ni2 pairs at 2.46 Å, none of the Ni2–Ni2 pairs at 3.18 Å and all at 3.65 Å (0.4 to 0.7 μB on Ni and no moment on Pt)", "energy_meV_per_magnetic_atom": 51}]}, "ground_state": {"method": "r²SCAN", "program": "dft", "energy_above_hull_meV_per_atom": 96}, "notes_on_the_results": {"notes": ["By their coarse meshes of k-points, the list's energies can be several meV off.", "The polarisation is averaged over about 0.1 eV, and is negative since it favours the minority spin.", "This is the lowest state found from 20 collinear starts. The list's distances and energies, per Ni, are from rougher runs with fewer k-points, on the structure relaxed from parallel spins. With the two compared states relaxed and with the full k-points, the best other state lies 23 meV per Ni higher. The list leaves out further states, from +59 up."]}}